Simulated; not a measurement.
{"step": "SiH4* → SiH3* + H*", "covered_by": "Cl*, 4 in the cell, or 4.0 a nm²", "face": "Rh(111)", "about": "Part of a network of reactions for the thermal atomic layer deposition of Rh on itself. The slab was cut from the crystal at rev-vdW-DF2's lattice (a = 3.811 Å), and is 6.6 Å thick, with its lowest 50% of atoms held. In rev-vdW-DF2's tests of this slab with Cl, CO and an adatom, a finer k-mesh than the energies' moved an energy of adsorption by up to 0.01 eV (0.6%), a wider cell (where the site was the same) by 0.04 eV (2.1%), and more held layers by 0.06 eV (3.0%), where the percentages are of those energies' mean size. The clean slab has no moment in rev-vdW-DF2, but r²SCAN+rVV10 has a magnetic state that is 3 meV an atom lower, which isn't used.", "method": "Plane-wave PAW DFT in our DFT code. rev-vdW-DF2 made the structures and vibrations, from starts that learned potentials proposed, and r²SCAN+rVV10, optB88-vdW and RPBE are single points on those structures. optB88-vdW is close kin to rev-vdW-DF2, so their agreement shows little. RPBE has no dispersion, so it binds large fragments too weakly, to the slab and to each other. A star marks what is adsorbed. Energies are electronic, with no zero-point energy unless they say so. PET-MAD ran with D3 dispersion. The slab is Rh64, with its lowest 32 atoms held, in a cell of 1.01 nm² by 22.5 Å, with a dipole correction. Its k-mesh is 2×2 shifted for structures and 3×3 shifted for energies, which are extrapolated from a Gaussian smearing of 0.2 eV. Each energy had a search for lower electronic states. rev-vdW-DF2's also tested for a magnet, and the other methods have spin only where it found one. In a bond or a structure the slab's atoms are marked (s) and the layer's (l), and z is from the slab's highest atom under the layer alone. Atoms count as bonded within 1.22 times the sum of their covalent radii plus 0.1 Å, and hollows of different stacking aren't told apart. Wavenumbers are with the slab held still, so by the reduced mass the stretch of a bond to one of its atoms is too low, by up to about half where that atom is much the lighter. The layer is held still too, so the stretch of a heavy atom's bond to one of its light atoms can be several times too low. The layer's copies are spectators, and whatever the equation names is added to them. Every structure has that same count, which stay whole on the slab but are arranged anew, and its energy is taken against the layer alone, as its own search arranged it, which needn't be the lowest way. What is added can squeeze the spectators into the rest of a small cell, which can cost more than on a wide face at this coverage. Only a metal atom that is added, bare or in a complex, may bond to spectators, and not if one of its ligands is their like. Any other bond to one counts as another species, and so as another step. Whether such a layer would form, or last at a process's temperature, isn't tested here. Each reactant and product is at its lowest found, in a cell of its own with the whole layer. But SiH4* was sought by landing the free molecule, so a lower form may lie behind a barrier. A path may pass through such a form, and the values still count from the given one.", "the_layer_alone_in_rev-vdW-DF2": {"copies_by_their_bonds": {"Cl to 3 Rh": 4}}, "search": "The learned potential PET-MAD began 18 scans and 40 guesses with the bonds half made, tried tops in 48 further arrangements of the spectators, and refined the lowest. DFT tried 2 of its lowest paths, and a lower one may exist. Moves between sites, of the spectators too, are taken to be faster than the step.", "known_errors": ["Against 15 barriers of small molecules on Ru, Rh, Ir and NiAl, derived from measurements (three are those of functionals that match molecular beams, one of them RPBE), the mean absolute error was 0.41 eV (46% of the mean size) in rev-vdW-DF2, 0.50 (55%) in r²SCAN+rVV10, 0.35 (39%) in optB88-vdW and 0.16 (18%) in RPBE. On average rev-vdW-DF2 put the 7 from the gas 0.56 eV (77%) too low, the 5 splittings on the surface 0.29 eV (31%) too low and the 3 recombinations 0.28 eV (22%) too high. In rev-vdW-DF2, 29 differences between them of over 0.2 eV (0.87 on average) were 58% off, and 86% had the right sign. So rev-vdW-DF2 missed our pass mark (0.2 eV and 25%, with differences under 50% off and 85% right in sign). RPBE met it. Trends between faces are barely tested. No measured case had a halogen, a precursor or a large ligand, or was on Mo or a silicide.", "That check is of clean faces. Among spectators only two values were checked, water's binding among O on Ru and CO's barrier to burning among O on Rh (with 0.44 of a layer, against the measured 0.5), and the mean absolute error was 0.18 eV (20% of the mean size) in rev-vdW-DF2, 0.33 (37%) in r²SCAN+rVV10, 0.18 (21%) in optB88-vdW and 0.27 (30%) in RPBE. These are too few for a pass.", "A lower arrangement may exist. A fragment that is no step's reactant has seldom had such a start.", "Of 161 random states and tops on covered faces, a search twice as long from another seed found one lower by over 0.1 eV for 29 (18%), by 1.12 eV at most, and only a higher one for 25. It found one for 1 of the 2 that had none.", "In 14 random cases with no spin in the narrower cells, VASP's r²SCAN+rVV10 gave the saddles' heights over their two ends within 0.008 eV of this program's on average (1.0% of their mean size), and 0.04 eV at worst."], "outcome": "In DFT a rough band between a minimum of the reactants and one of the products showed no saddle above both, so the top is the highest minimum on it.", "top_above_the_reactants_eV": {"covered": {"rev-vdW-DF2": 0.07, "r²SCAN+rVV10": 0.09, "optB88-vdW": 0.07, "RPBE": 0.08, "range": "0.02 eV, of values near zero (0.02 eV without RPBE)"}}, "top_above_the_free_molecule_eV": {"covered": {"rev-vdW-DF2": -0.41, "r²SCAN+rVV10": -0.52, "optB88-vdW": -0.46, "RPBE": 0.24, "range": "0.76 eV, 187% of their mean size (0.11 eV without RPBE)", "signs": "differ, but only by RPBE's"}}, "top_above_the_products_eV": {"covered": {"rev-vdW-DF2": 1.85, "r²SCAN+rVV10": 2.22, "optB88-vdW": 1.53, "RPBE": 1.53, "range": "0.69 eV, 39% of their mean size (0.69 eV without RPBE)"}}, "reaction_energy_eV": {"covered": {"rev-vdW-DF2": -1.78, "r²SCAN+rVV10": -2.14, "optB88-vdW": -1.46, "RPBE": -1.45, "range": "0.69 eV, 40% of their mean size (0.68 eV without RPBE)", "signs": "agree"}}, "rates": {"about": "By transition-state theory, at kT/h over the highest in free energy of the top and the two sides, with no tunnelling, diffusion or count of equivalent paths. Where two fragments meet, a constant is per site, and is to be multiplied by both coverages. The adsorbate's atoms vibrate harmonically on a rigid slab, with imaginary modes and those under 50 cm⁻¹ raised to that, which understates the entropy of what is loosely bound. They leave out the layer's own vibrations and the entropy of its arrangements.", "°C": [200, 300, 400], "forward": {"rev-vdW-DF2_zero_point_change_to_the_top_eV": 0.0, "rev-vdW-DF2_prefactor_over_the_top_at_300_°C_per_s": "1.1e+13", "log10_rate_constant_per_s": {"rev-vdW-DF2": [12.3, 12.5, 12.6], "r²SCAN+rVV10": [12.0, 12.3, 12.5], "optB88-vdW": [12.2, 12.4, 12.6], "RPBE": [12.1, 12.3, 12.5], "range": [0.3, 0.2, 0.1], "range_without_RPBE": [0.3, 0.2, 0.1]}}, "backward": {"rev-vdW-DF2_zero_point_change_to_the_top_eV": 0.06, "rev-vdW-DF2_prefactor_over_the_top_at_300_°C_per_s": "9.8e+14", "log10_rate_constant_per_s": {"rev-vdW-DF2": [-5.5, -1.8, 0.8], "r²SCAN+rVV10": [-9.5, -5.1, -2.0], "optB88-vdW": [-2.1, 1.0, 3.2], "RPBE": [-2.1, 1.0, 3.2], "range": [7.4, 6.1, 5.2], "range_without_RPBE": [7.4, 6.1, 5.2]}}, "from_the_gas": {"about": "Of an ideal gas that is trapped at every collision, and then either leaves or takes this step, on 15 sites a nm². It assumes a free way to where the path begins, which may be a ready hole in the layer, so the real chance may be orders of magnitude lower.", "collisions_per_site_and_s_at_10_Pa": [14000.0, 13000.0, 12000.0], "log10_chance_per_collision_if_the_way_in_is_free": {"rev-vdW-DF2": [0.0, 0.0, 0.0], "r²SCAN+rVV10": [0.0, 0.0, 0.0], "optB88-vdW": [0.0, 0.0, 0.0], "RPBE": [-4.3, -3.6, -3.0], "range": [4.3, 3.6, 3.0], "range_without_RPBE": [0.0, 0.0, 0.0]}}}, "in_rev-vdW-DF2": {"apart": {"SiH4*": "H to 1 Rh", "H*": "H to 3 Rh", "SiH3*": "Si to 3 Rh; H to 1 Rh (×2)"}, "along_the_path": {"before": {"eV_against_the_top_on_the_structures_mesh": 0.0, "parting_Si1–H4_Å": 1.54, "bonded": "H to 1 Rh"}, "top": {"eV_against_the_top_on_the_structures_mesh": 0.0, "parting_Si1–H4_Å": 1.54, "bonded": "H to 1 Rh"}, "after": {"eV_against_the_top_on_the_structures_mesh": -2.33, "parting_Si1–H4_Å": 3.13, "bonded": "Si to 3 Rh; H to 1 Rh; H to 3 Rh (×2)"}}, "at_the_top": {"bonds_to_the_slab_Å": {"H4–Rh(s)": [1.82]}, "own_bonds_Å": {"Si1–H2": 1.49, "Si1–H3": 1.49, "Si1–H4": 1.54, "Si1–H5": 1.49}, "bader_charge_e": 0.1, "bader_charges_e": {"Si1": 2.59, "H2": -0.64, "H3": -0.64, "H4": -0.57, "H5": -0.64}, "work_function_eV": {"the_layer_alone": 5.21, "with_it": 4.9}, "wavenumbers_cm-1": "56 59 120 159 184 198 741 744 832 911 915 1989 2176 2200 2201", "to_the_nearest_spectators_Å": ["Si1–Cl(l) 3.50", "Si1–Cl(l) 3.50", "Si1–Cl(l) 3.50"], "structure_Å": "Si1 0.00 0.00 3.36; H2 -1.25 -0.71 3.75; H3 -0.02 1.43 3.78; H4 0.08 -0.02 1.83; H5 1.22 -0.71 3.84; Rh(s) 0.01 0.00 0.01; Cl(l) -2.74 1.59 1.86; Cl(l) 2.74 1.58 1.85; Cl(l) 0.01 -3.15 1.85"}}, "notes": ["Past the top further bonds part, to give SiH2* + 2 H*, so the path doesn't end at the equation's products.", "In RPBE the reactant lies above the free molecule at this structure, so barriers and rates from that state mean little there."], "doubts": ["The barrier to getting through the layer from the gas has no estimate here, and may be what limits this step.", "Some of these results are doubtful; see the notes after them."], "notes_on_the_results": {"doubts": ["In rev-vdW-DF2 1 of 4 starts of SiH4* didn't stay as they were. The lowest of those became SiH3* + H*, 0.52 eV below the given state, which may be short-lived.", "On PET-MAD 39 of 56 starts of SiH4* broke up, so it may split where it reaches the slab, as most of those starts put it in a ready hole in the layer. Its state is only the lowest that stayed whole.", "In rev-vdW-DF2 2 of 4 starts of SiH3* didn't stay as they were. The lowest of those became SiH2* + H*, 0.18 eV below the given state, which may be short-lived."]}, "run_times": ["a search for a fragment's layers with the learned potential PET-MAD (80 atoms): 1,320 s on 16 vCPUs (AMD EPYC).", "anneals by molecular dynamics, and relaxations with a learned potential, and not DFT (68 atoms): 90 s on one shared H100.", "relaxations with a learned potential, and not DFT (68 atoms): 1 s on one shared H100.", "rev-vdW-DF2 relaxation of a slab in our DFT code, 4 runs (68 atoms): 31 to 46 s each on 16 vCPUs (AMD EPYC).", "rev-vdW-DF2 single point on a slab in our DFT code, with a search for lower electronic states, 3 runs (68 to 73 atoms): 21 to 279 s each on 16 vCPUs (AMD EPYC).", "a search for a fragment's poses with the learned potential PET-MAD (69 atoms): 144 s on 16 vCPUs (AMD EPYC).", "a search for a fragment's poses among spectators with the learned potential PET-MAD (73 atoms): 441 s on 16 vCPUs (AMD EPYC).", "a search for a step's saddles with the learned potential PET-MAD (73 atoms): 847 s on 16 vCPUs (AMD EPYC).", "rev-vdW-DF2 search for a saddle and its ends in our DFT code, with the learned potential PET-MAD choosing the steps (73 atoms): 1,875 s on 16 vCPUs (Intel Xeon).", "r²SCAN+rVV10 single point on a slab in our DFT code, with a search for lower electronic states, 2 runs (68 to 73 atoms): 103 to 438 s each on 16 vCPUs (AMD EPYC, Intel Xeon).", "optB88-vdW single point on a slab in our DFT code, with a search for lower electronic states, 2 runs (68 to 73 atoms): 36 to 51 s each on 16 vCPUs (AMD EPYC).", "RPBE single point on a slab in our DFT code, with a search for lower electronic states, 2 runs (68 to 73 atoms): 30 to 48 s each on 16 vCPUs (AMD EPYC, Intel Xeon).", "rev-vdW-DF2 force constants of an adsorbate by finite differences in our DFT code (73 atoms): 313 s on 16 vCPUs (AMD EPYC)."]}